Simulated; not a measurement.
{"formula": "BaCaGa4O8", "space_group": "Imm2", "property": "vacancy", "of": {"defect": "Ga vacancy", "charge": 0}, "method": {"name": "r²SCAN supercell, relaxed in a fixed cell", "program": "dft", "known_error": "In 25 pure metals the vacancy's energy was 0.3 eV from the measured one on average and up to 1.1 eV off, and five vacancies other than O's in compounds with a gap were 0.2 to 1.1 eV too low; no alloy or metallic compound was checked, and of magnetic compounds only two oxides, whose O vacancies were 0.3 and 0.9 eV too high."}, "notes": ["It is in a supercell of 84 atoms that repeats every 10.3 Å.", "In the compound the chemical potential of Ga is at most its element's, and wherever it is lower, the vacancy costs less by as much.", "Only the neutral defect was calculated, though in a crystal with a gap a charged one may cost less.", "The remaining notes are on the crystal's structure and ground state.", "The gap in r²SCAN is typically 20 to 30% too narrow, by our tests."], "structure": {"cell": {"a": 8.235, "b": 9.185, "c": 5.159}, "sites": [["Ba", "2a", 0, 0, 0], ["Ca", "2b", 0, 0.5, 0.4207], ["Ga", "8e", 0.2084, 0.3325, 0.9495], ["O", "4c", 0.1925, 0, 0.5633], ["O", "4d", 0, 0.3262, 0.0786], ["O", "8e", 0.2047, 0.3345, 0.5918]], "relaxed_in": "r²SCAN", "starting_structure": "a measured one from the Crystallography Open Database"}, "values": {"formation_energy_with_its_atom_put_in_its_element_eV": 9.11, "the_same_with_no_atom_moved_eV": 10.19, "element_as": "α-Ga (space group Cmce)", "change_of_net_moment_muB": 1.0}, "ground_state": {"method": "r²SCAN", "program": "dft", "energy_above_hull_meV_per_atom": 0, "magnetic_order": "none"}, "notes_on_the_results": {"notes": ["Relaxing moves the nearest atoms: 4 O by between 0.34 Å inwards and 0.96 Å outwards. That counts only the distance from the site, and the whole move is up to 2.40 Å. The distances that shorten by 0.4 Å or more, to under 3.6 Å, are 1 Ba–O from 3.02 to 2.61 Å, 1 Ba–O from 3.31 to 2.81 Å, 1 O–O from 3.08 to 1.33 Å, 1 Ba–O from 4.65 to 2.90 Å, 1 Ba–Ga from 4.02 to 3.48 Å, 2 Ga–O from 3.31 to 2.01 Å and 8 more, which may include new bonds. One further Ga atom moves by 1.0 Å.", "The crystal's gap in r²SCAN is 3.84 eV, and the vacancy leaves 6.0 electrons in it, about 0.6 eV above the valence band (from 0.3 to 0.9 eV in this cell), and 1.0 empty states in it, about 2.3 eV above the valence band. Further filled levels lie up to about 0.2 eV above the valence band.", "A learned potential (PET-OMat) gave DFT its first guess. It also pushed the atoms around this vacancy to look for other minima, and the lowest that it reached in that way led DFT to a higher form. Eight further starting structures for DFT had a new bond between two of the vacancy's anions, or one anion moved into the empty site. One of the second kind gave the lowest form. Also relaxed: the same site from a pushed guess, 0.13 eV higher (its largest move is O's 1.41 Å, its shortest new contact is O–O at 1.47 Å and its highest filled level lies about 0.9 eV above the valence band); the same site from a starting structure with bonded anions, 0.17 eV higher (its largest move is O's 1.98 Å, its shortest new contact is O–O at 1.42 Å and its highest filled level lies about 0.9 eV above the valence band); the same site from a starting structure with an anion in the empty site, 0.22 eV higher (its largest move is O's 1.31 Å, its shortest new contact is O–O at 1.43 Å and its highest filled level lies about 1.0 eV above the valence band); the same site from a starting structure with bonded anions, 0.38 eV higher; the same site from a starting structure with bonded anions, 0.59 eV higher; the same site from its first guess, 0.66 eV higher; the same site from a starting structure with an anion in the empty site, 0.75 eV higher."]}, "run_times": {"this_property": ["The learned potential PET-OMat, relaxations of a supercell with a vacancy (83 atoms, 1 defect position): 2.3 min on 16 vCPUs (AMD EPYC).", "r²SCAN relaxation in a fixed cell, 21 runs (6 k-points): from 33 s (83 atoms, 6 steps) to 3.4 min (83 atoms, spin-polarised, 17 steps) on 16 vCPUs (AMD EPYC), summing to 34 min.", "r²SCAN single point, 24 runs (83 atoms, spin-polarised): from 26 s (6 k-points) to 2.1 min (16 k-points) on 16 vCPUs (AMD EPYC), summing to 21 min.", "r²SCAN single point, 2 runs (14 atoms): 11 s (36 k-points) and 19 s (96 k-points) on 4 vCPUs (AMD EPYC).", "Together these used 15 vCPU-hours.", "Its runs, timed or not, include those on the perfect crystal, but not any shared ones behind its element's energy."]}}